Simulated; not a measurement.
{"formula": "CeRh2P2", "space_group": "P4/nmm", "property": "magnetic moments under pressure", "method": {"name": "r²SCAN, from cells of slightly less and more volume with the shape and atoms relaxed, at 0 K", "program": "dft", "known_error": "In our tests of r²SCAN on three strongly magnetic metals, the net moment's fall with pressure was within 12% of the measured one in two of them, but three times too small in YFe₂, and in 29 crystals whose d ln m/d ln V was 1 or more, another meta-GGA found no magnetic order in half, and typically differed by a factor of two in the rest."}, "notes": ["The remaining notes are on the crystal's structure and ground state.", "r²SCAN leaves the 4f electron of trivalent Ce at the Fermi level, which can make an insulator a metal. A partly filled 4f shell has several states in r²SCAN, and a calculation can end in one that is up to 0.1 eV per atom above the lowest.", "r²SCAN can give a metal moments that are too large, or that the real one lacks, and can choose the wrong order."], "caution": "The crystal's structure or ground state is in some doubt; see the notes after the results.", "structure": {"origin_choice": 2, "cell": {"a": 4.172, "c": 9.455}, "sites": [["Ce", "2c", 0.25, 0.25, 0.2578], ["Rh", "2a", 0.75, 0.25, 0], ["Rh", "2c", 0.25, 0.25, 0.611], ["P", "2b", 0.75, 0.25, 0.5], ["P", "2c", 0.25, 0.25, 0.8621]], "relaxed_in": "r²SCAN", "starting_structure": "a calculated one from the Materials Project"}, "values": {"log_moment_slope_with_log_volume": null, "hydrostatic_bulk_modulus_GPa": null}, "ground_state": {"method": "r²SCAN", "program": "dft", "energy_above_hull_meV_per_atom": 0, "magnetic_order": "antiferromagnetic"}, "notes_on_the_results": {"notes": ["Under pressure the cell's shape doesn't follow smoothly, so the numbers that follow may be far off, and don't count as results. With 2% less and more volume (steps of 0.02 in ln V), and the shape and atoms relaxed, in the same magnetic order, the pressure changes by +3.35 and −2.93 GPa, which is a bulk modulus of 157 GPa. Each 1% of volume changes a by 0.36% and c by 0.29%. The integral of the spin density's size, which is 0.20 μB per atom, changes by −6.47% when squeezed and by +16.48% when stretched, but some spins turn over, so no slope is given.", "The remaining notes are on the crystal's structure and ground state.", "Learned potentials relaxed some other structures of this formula and put them higher, and DFT didn't calculate them, so one may still be lower.", "In its magnetic order, a distortion strains the crystal by up to 0.3%, which is averaged out in the structure that is given."]}, "run_times": {"this_property": ["r²SCAN relaxation in a fixed cell, 9 runs (20 atoms, 280 k-points, spin-polarised): from 6.9 min (3 steps) to 13 min (5 steps) on 16 vCPUs (AMD EPYC), summing to 84 min."]}}